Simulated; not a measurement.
{"material": "amorphous ScSmO₃ on GaN", "family": "amorphous insulators on GaN and silicon carbide", "design": {"channel": "GaN", "host": "Sc", "guest": "Sm", "share": 0.5, "nitrogen": 0}, "what": "one periodic stack of amorphous ScSmO₃ and GaN(0001), with two interfaces", "formula": "Ga120Sc21Sm21H18N120O72", "method": "Quenched from the melt with the learned potential PET-MAD, and partly relaxed in r²SCAN (our DFT code) with the channel's inner planes held. The barriers use this stack's line-up, HSE06 edges for the channel, and dielectric-dependent PBE0 edges for the vibrating glass. The channel is two mirrored halves, whose backs are capped with hydrogen and face each other across a gap.", "check_against_measurements": {"summary": "Barriers for holes were compared with 18 photoemission values from three groups, mostly of simple oxides on GaN. A change of insulator within one group's values was 0.63 eV off, against 1.03 eV for predicting no change, but among the metal oxides alone it was hardly better than predicting no change. Barriers for electrons failed the same check (1.6 eV off, no better than no change), and oxynitrides, the interface's own dipole and the other properties are unchecked.", "properties": {"barrier for holes": {"bar": "missed, with an error in a change of 0.63 eV, where 0.5 was allowed and predicting no change gives 1.03", "least_change_taken_as_resolved": "0.65 eV"}}, "failed": {"barrier for electrons": "an error in a change of 1.63 eV, against a bar of 0.50 and 1.60 for predicting no change"}}, "known_limit": "Against 12 measured cases on GaN and SiC, ten of this method's conduction edges were within about 0.8 eV, as often high as low. MgO's was about 3 eV too low, and that of an oxide of Al and Ti 1.5 eV too high. So a change in the barrier for electrons between insulators was no better than predicting none. Where our DFT code holds a lanthanide's 4f shell in the core, it uses pslibrary's PAW files with an added f projector. That projector was set by agreement with VASP, so a repeat in VASP isn't wholly independent.", "caveats": ["The learned potential treated Sm as Y. DFT has Sm with its 4f shell in the core, so the edges leave out any 4f levels.", "By our own rule, a cell is partly crystallised if its cations' strongest Bragg peak is over half a perfect crystal's. Glassy ones have 0.15 to 0.4 of it, and some lie between.", "The hybrid's gaps of these glasses can miss those of real films by about 2 eV either way. Silica's is 9.9 eV against a measured 8.9 (Afanas'ev and Stesmans, 2000), and MgO's barriers on GaN are 2.3 eV for holes and 0.1 for electrons, against a measured 1.2 and 2.8 (Supardan and colleagues, 2019)."], "quench_ps": 13.8, "partly_crystallised": false, "strongest_bragg_peak_of_the_cations": 0.208, "barriers_ev": {"electrons": 1.892, "holes": 0.539}, "r2scan_gap_at_one_k_point_ev": 1.991, "largest_force_left_ev_angstrom": 0.045, "structure_from_learned_potential": {"lattice_angstrom": [[9.567, 5.524, 0.0], [-9.567, 5.524, 0.0], [0.0, 0.0, 45.261]], "sites_fractional": [["Ga", 0.9993, 0.5027, 0.6181], ["Ga", 0.1634, 0.8353, 0.62], ["Ga", 0.9994, 0.0015, 0.624], ["Ga", 0.1652, 0.336, 0.6102], ["Ga", 0.3291, 0.67, 0.6198], ["Ga", 0.3355, 0.1717, 0.6215], ["Ga", 0.4998, 0.5, 0.6192], ["Ga", 0.6655, 0.8326, 0.6217], ["Ga", 0.4963, 0.0012, 0.6205], ["Ga", 0.6745, 0.3325, 0.6215], ["Ga", 0.8309, 0.6664, 0.6203], ["Ga", 0.8315, 0.1642, 0.6204], ["N", 0.1654, 0.67, 0.6048], ["N", 0.3309, 0.0033, 0.6062], ["N", 0.1653, 0.1672, 0.6064], ["N", 0.3335, 0.5037, 0.6051], ["N", 0.4991, 0.8344, 0.6067], ["N", 0.5043, 0.3337, 0.6068], ["N", 0.6643, 0.6678, 0.6057], ["N", 0.8338, 0.9986, 0.607], ["N", 0.6658, 0.1646, 0.6059], ["N", 0.833, 0.5017, 0.6052], ["N", 0.9973, 0.8366, 0.6068], ["N", 0.9962, 0.3324, 0.6046], ["Ga", 0.1668, 0.6677, 0.5622], ["Ga", 0.3333, 0.0002, 0.563], ["Ga", 0.1662, 0.1634, 0.5621], ["Ga", 0.336, 0.503, 0.5613], ["Ga", 0.5009, 0.8342, 0.5632], ["Ga", 0.5011, 0.3329, 0.5633], ["Ga", 0.6671, 0.6677, 0.5628], ["Ga", 0.8336, 0.9993, 0.5635], ["Ga", 0.6662, 0.1665, 0.5629], ["Ga", 0.8323, 0.5002, 0.5625], ["Ga", 0.9994, 0.8337, 0.5633], ["Ga", 0.9969, 0.3328, 0.5611], ["N", 0.0, 0.5, 0.5484], ["N", 0.1667, 0.8333, 0.5484], ["N", 0.0, 0.0, 0.5484], ["N", 0.1667, 0.3333, 0.5484], ["N", 0.3333, 0.6667, 0.5484], ["N", 0.3333, 0.1667, 0.5484], ["N", 0.5, 0.5, 0.5484], ["N", 0.6667, 0.8333, 0.5484], ["N", 0.5, 0.0, 0.5484], ["N", 0.6667, 0.3333, 0.5484], ["N", 0.8333, 0.6667, 0.5484], ["N", 0.8333, 0.1667, 0.5484], ["Ga", 0.0, 0.5, 0.5051], ["Ga", 0.1667, 0.8333, 0.5051], ["Ga", 0.0, 0.0, 0.5051], ["Ga", 0.1667, 0.3333, 0.5051], ["Ga", 0.3333, 0.6667, 0.5051], ["Ga", 0.3333, 0.1667, 0.5051], ["Ga", 0.5, 0.5, 0.5051], ["Ga", 0.6667, 0.8333, 0.5051], ["Ga", 0.5, 0.0, 0.5051], ["Ga", 0.6667, 0.3333, 0.5051], ["Ga", 0.8333, 0.6667, 0.5051], ["Ga", 0.8333, 0.1667, 0.5051], ["N", 0.1667, 0.6667, 0.491], ["N", 0.3333, 1.0, 0.491], ["N", 0.1667, 0.1667, 0.491], ["N", 0.3333, 0.5, 0.491], ["N", 0.5, 0.8333, 0.491], ["N", 0.5, 0.3333, 0.491], ["N", 0.6667, 0.6667, 0.491], ["N", 0.8333, 1.0, 0.491], ["N", 0.6667, 0.1667, 0.491], ["N", 0.8333, 0.5, 0.491], ["N", 0.0, 0.8333, 0.491], ["N", 1.0, 0.3333, 0.491], ["Ga", 0.1667, 0.6667, 0.4478], ["Ga", 0.3333, 1.0, 0.4478], ["Ga", 0.1667, 0.1667, 0.4478], ["Ga", 0.3333, 0.5, 0.4478], ["Ga", 0.5, 0.8333, 0.4478], ["Ga", 0.5, 0.3333, 0.4478], ["Ga", 0.6667, 0.6667, 0.4478], ["Ga", 0.8333, 1.0, 0.4478], ["Ga", 0.6667, 0.1667, 0.4478], ["Ga", 0.8333, 0.5, 0.4478], ["Ga", 0.0, 0.8333, 0.4478], ["Ga", 1.0, 0.3333, 0.4478], ["N", 0.0, 0.5, 0.4336], ["N", 0.1667, 0.8333, 0.4336], ["N", 0.0, 0.0, 0.4336], ["N", 0.1667, 0.3333, 0.4336], ["N", 0.3333, 0.6667, 0.4336], ["N", 0.3333, 0.1667, 0.4336], ["N", 0.5, 0.5, 0.4336], ["N", 0.6667, 0.8333, 0.4336], ["N", 0.5, 0.0, 0.4336], ["N", 0.6667, 0.3333, 0.4336], ["N", 0.8333, 0.6667, 0.4336], ["N", 0.8333, 0.1667, 0.4336], ["Ga", 0.0, 0.5, 0.3904], ["Ga", 0.1667, 0.8333, 0.3904], ["Ga", 0.0, 0.0, 0.3904], ["Ga", 0.1667, 0.3333, 0.3904], ["Ga", 0.3333, 0.6667, 0.3904], ["Ga", 0.3333, 0.1667, 0.3904], ["Ga", 0.5, 0.5, 0.3904], ["Ga", 0.6667, 0.8333, 0.3904], ["Ga", 0.5, 0.0, 0.3904], ["Ga", 0.6667, 0.3333, 0.3904], ["Ga", 0.8333, 0.6667, 0.3904], ["Ga", 0.8333, 0.1667, 0.3904], ["N", 0.1667, 0.6667, 0.3762], ["N", 0.3333, 1.0, 0.3762], ["N", 0.1667, 0.1667, 0.3762], ["N", 0.3333, 0.5, 0.3762], ["N", 0.5, 0.8333, 0.3762], ["N", 0.5, 0.3333, 0.3762], ["N", 0.6667, 0.6667, 0.3762], ["N", 0.8333, 1.0, 0.3762], ["N", 0.6667, 0.1667, 0.3762], ["N", 0.8333, 0.5, 0.3762], ["N", 0.0, 0.8333, 0.3762], ["N", 1.0, 0.3333, 0.3762], ["H", 0.3333, 1.0, 0.3537], ["H", 0.1667, 0.1667, 0.3537], ["H", 0.3333, 0.5, 0.3537], ["H", 0.5, 0.8333, 0.3537], ["H", 0.6667, 0.6667, 0.3537], ["H", 0.6667, 0.1667, 0.3537], ["H", 0.8333, 0.5, 0.3537], ["H", 0.0, 0.8333, 0.3537], ["H", 1.0, 0.3333, 0.3537], ["Ga", 0.0027, 0.5017, 0.9998], ["Ga", 0.1703, 0.8328, 0.0], ["Ga", 0.0054, 0.9989, 0.999], ["Ga", 0.1717, 0.3418, 1.0], ["Ga", 0.3382, 0.6704, 0.0002], ["Ga", 0.3348, 0.1681, 0.0076], ["Ga", 0.5042, 0.5045, 0.0004], ["Ga", 0.6686, 0.8323, 0.9992], ["Ga", 0.5072, 0.0033, 0.9977], ["Ga", 0.6709, 0.3336, 0.9988], ["Ga", 0.8378, 0.6697, 0.0004], ["Ga", 0.8403, 0.1686, 0.9997], ["N", 0.1698, 0.6675, 0.0144], ["N", 0.3386, 0.0017, 0.0136], ["N", 0.1685, 0.1704, 0.0142], ["N", 0.3388, 0.5045, 0.0147], ["N", 0.5032, 0.8377, 0.0141], ["N", 0.5039, 0.3348, 0.0138], ["N", 0.6717, 0.6691, 0.0148], ["N", 0.8386, 0.9998, 0.0133], ["N", 0.6708, 0.1681, 0.0133], ["N", 0.8344, 0.5006, 0.0139], ["N", 0.0054, 0.8348, 0.0145], ["N", 0.0028, 0.3353, 0.0148], ["Ga", 0.1669, 0.6661, 0.0573], ["Ga", 0.3343, 0.9981, 0.0578], ["Ga", 0.1647, 0.1671, 0.058], ["Ga", 0.334, 0.5008, 0.0575], ["Ga", 0.5006, 0.834, 0.057], ["Ga", 0.5028, 0.3356, 0.058], ["Ga", 0.6678, 0.6678, 0.0574], ["Ga", 0.8337, 0.9997, 0.0567], ["Ga", 0.6672, 0.1666, 0.0567], ["Ga", 0.8338, 0.5002, 0.0571], ["Ga", 0.0005, 0.8335, 0.0574], ["Ga", 0.9999, 0.3336, 0.0574], ["N", 0.0, 0.5, 0.0715], ["N", 0.1667, 0.8333, 0.0715], ["N", 0.0, 0.0, 0.0715], ["N", 0.1667, 0.3333, 0.0715], ["N", 0.3333, 0.6667, 0.0715], ["N", 0.3333, 0.1667, 0.0715], ["N", 0.5, 0.5, 0.0715], ["N", 0.6667, 0.8333, 0.0715], ["N", 0.5, 0.0, 0.0715], ["N", 0.6667, 0.3333, 0.0715], ["N", 0.8333, 0.6667, 0.0715], ["N", 0.8333, 0.1667, 0.0715], ["Ga", 0.0, 0.5, 0.1148], ["Ga", 0.1667, 0.8333, 0.1148], ["Ga", 0.0, 0.0, 0.1148], ["Ga", 0.1667, 0.3333, 0.1148], ["Ga", 0.3333, 0.6667, 0.1148], ["Ga", 0.3333, 0.1667, 0.1148], ["Ga", 0.5, 0.5, 0.1148], ["Ga", 0.6667, 0.8333, 0.1148], ["Ga", 0.5, 0.0, 0.1148], ["Ga", 0.6667, 0.3333, 0.1148], ["Ga", 0.8333, 0.6667, 0.1148], ["Ga", 0.8333, 0.1667, 0.1148], ["N", 0.1667, 0.6667, 0.1289], ["N", 0.3333, 1.0, 0.1289], ["N", 0.1667, 0.1667, 0.1289], ["N", 0.3333, 0.5, 0.1289], ["N", 0.5, 0.8333, 0.1289], ["N", 0.5, 0.3333, 0.1289], ["N", 0.6667, 0.6667, 0.1289], ["N", 0.8333, 1.0, 0.1289], ["N", 0.6667, 0.1667, 0.1289], ["N", 0.8333, 0.5, 0.1289], ["N", 0.0, 0.8333, 0.1289], ["N", 1.0, 0.3333, 0.1289], ["Ga", 0.1667, 0.6667, 0.1721], ["Ga", 0.3333, 1.0, 0.1721], ["Ga", 0.1667, 0.1667, 0.1721], ["Ga", 0.3333, 0.5, 0.1721], ["Ga", 0.5, 0.8333, 0.1721], ["Ga", 0.5, 0.3333, 0.1721], ["Ga", 0.6667, 0.6667, 0.1721], ["Ga", 0.8333, 1.0, 0.1721], ["Ga", 0.6667, 0.1667, 0.1721], ["Ga", 0.8333, 0.5, 0.1721], ["Ga", 0.0, 0.8333, 0.1721], ["Ga", 1.0, 0.3333, 0.1721], ["N", 0.0, 0.5, 0.1863], ["N", 0.1667, 0.8333, 0.1863], ["N", 0.0, 0.0, 0.1863], ["N", 0.1667, 0.3333, 0.1863], ["N", 0.3333, 0.6667, 0.1863], ["N", 0.3333, 0.1667, 0.1863], ["N", 0.5, 0.5, 0.1863], ["N", 0.6667, 0.8333, 0.1863], ["N", 0.5, 0.0, 0.1863], ["N", 0.6667, 0.3333, 0.1863], ["N", 0.8333, 0.6667, 0.1863], ["N", 0.8333, 0.1667, 0.1863], ["Ga", 0.0, 0.5, 0.2295], ["Ga", 0.1667, 0.8333, 0.2295], ["Ga", 0.0, 0.0, 0.2295], ["Ga", 0.1667, 0.3333, 0.2295], ["Ga", 0.3333, 0.6667, 0.2295], ["Ga", 0.3333, 0.1667, 0.2295], ["Ga", 0.5, 0.5, 0.2295], ["Ga", 0.6667, 0.8333, 0.2295], ["Ga", 0.5, 0.0, 0.2295], ["Ga", 0.6667, 0.3333, 0.2295], ["Ga", 0.8333, 0.6667, 0.2295], ["Ga", 0.8333, 0.1667, 0.2295], ["N", 0.1667, 0.6667, 0.2437], ["N", 0.3333, 1.0, 0.2437], ["N", 0.1667, 0.1667, 0.2437], ["N", 0.3333, 0.5, 0.2437], ["N", 0.5, 0.8333, 0.2437], ["N", 0.5, 0.3333, 0.2437], ["N", 0.6667, 0.6667, 0.2437], ["N", 0.8333, 1.0, 0.2437], ["N", 0.6667, 0.1667, 0.2437], ["N", 0.8333, 0.5, 0.2437], ["N", 0.0, 0.8333, 0.2437], ["N", 1.0, 0.3333, 0.2437], ["H", 0.3333, 1.0, 0.2662], ["H", 0.1667, 0.1667, 0.2662], ["H", 0.3333, 0.5, 0.2662], ["H", 0.5, 0.8333, 0.2662], ["H", 0.6667, 0.6667, 0.2662], ["H", 0.6667, 0.1667, 0.2662], ["H", 0.8333, 0.5, 0.2662], ["H", 0.0, 0.8333, 0.2662], ["H", 1.0, 0.3333, 0.2662], ["O", 0.0108, 0.4947, 0.658], ["O", 0.7093, 0.3413, 0.6619], ["O", 0.6014, 0.597, 0.7775], ["O", 0.2583, 0.1811, 0.7245], ["O", 0.1347, 0.1753, 0.8874], ["O", 0.03, 0.794, 0.8942], ["Sm", 0.6521, 0.0062, 0.6877], ["Sc", 0.8523, 0.3435, 0.9343], ["O", 0.0458, 0.525, 0.7164], ["Sm", 0.6299, 0.7995, 0.753], ["O", 0.1962, 0.8456, 0.7737], ["O", 0.8526, 0.6785, 0.9592], ["Sc", 0.9337, 0.5981, 0.8731], ["O", 0.0166, 0.2684, 0.7111], ["O", 0.176, 0.3563, 0.9601], ["O", 0.8009, 0.955, 0.721], ["O", 0.6928, 0.9769, 0.8546], ["Sc", 0.688, 0.5252, 0.9378], ["O", 0.7301, 0.8739, 0.7962], ["Sm", 0.6031, 0.9736, 0.8075], ["Sm", 0.5897, 0.4652, 0.8724], ["O", 0.7767, 0.5458, 0.8427], ["O", 0.3975, 0.8148, 0.8465], ["Sc", 0.3087, 0.1662, 0.8781], ["Sm", 0.8845, 0.4814, 0.807], ["Sc", 0.4777, 0.1839, 0.8241], ["O", 0.5092, 0.0087, 0.9565], ["Sm", 0.0787, 0.8714, 0.814], ["O", 0.6609, 0.8315, 0.6631], ["O", 0.451, 0.3085, 0.9068], ["Sc", 0.0561, 0.6809, 0.7464], ["O", 0.854, 0.9978, 0.9117], ["O", 0.4486, 0.046, 0.7911], ["O", 0.9083, 0.7058, 0.7251], ["O", 0.3389, 0.6744, 0.959], ["O", 0.4943, 0.8222, 0.7179], ["O", 0.9752, 0.2718, 0.77], ["O", 0.5822, 0.3895, 0.728], ["O", 0.4332, 0.0638, 0.7303], ["Sm", 0.8536, 0.8254, 0.6917], ["Sm", 0.4275, 0.4667, 0.8086], ["Sc", 0.3902, 0.8793, 0.7482], ["O", 0.793, 0.4349, 0.764], ["O", 0.8476, 0.1682, 0.9589], ["O", 0.8358, 0.1685, 0.6608], ["Sm", 0.5309, 0.1753, 0.9199], ["O", 0.3185, 0.521, 0.9047], ["Sc", 0.3396, 0.8395, 0.9337], ["O", 0.2703, 0.3988, 0.7713], ["O", 0.6409, 0.653, 0.7159], ["O", 0.0154, 0.3517, 0.9112], ["O", 0.3197, 0.1786, 0.662], ["O", 0.745, 0.2069, 0.7162], ["Sc", 0.5361, 0.7861, 0.8677], ["Sm", 0.0927, 0.2465, 0.8028], ["O", 0.0417, 0.0016, 0.9589], ["Sm", 0.0416, 0.1726, 0.9328], ["Sc", 0.7476, 0.7189, 0.815], ["O", 0.7173, 0.1687, 0.9093], ["Sc", 0.1763, 0.519, 0.9343], ["O", 0.2047, 0.693, 0.9052], ["Sm", 0.6439, 0.4712, 0.6829], ["O", 0.2391, 0.4713, 0.827], ["O", 0.1621, 0.8295, 0.6607], ["O", 0.1226, 0.0722, 0.7937], ["O", 0.9072, 0.849, 0.84], ["Sc", 0.3996, 0.3808, 0.7409], ["O", 0.6735, 0.338, 0.9575], ["Sm", 0.7667, 0.2233, 0.861], ["O", 0.1814, 0.8344, 0.9595], ["Sm", 0.3222, 0.0099, 0.6872], ["O", 0.4855, 0.4928, 0.6597], ["O", 0.5656, 0.6351, 0.8426], ["O", 0.8913, 0.6858, 0.7888], ["Sm", 0.4641, 0.6448, 0.688], ["O", 0.0908, 0.5566, 0.777], ["O", 0.3104, 0.659, 0.6604], ["Sc", 0.8902, 0.3392, 0.6863], ["O", 0.6604, 0.0356, 0.7615], ["O", 0.9734, 0.2056, 0.8442], ["O", 0.6336, 0.6225, 0.907], ["O", 0.4869, 0.0058, 0.6615], ["O", 0.5164, 0.831, 0.91], ["Sm", 0.1691, 0.2279, 0.6875], ["O", 0.269, 0.016, 0.8458], ["Sc", 0.0217, 0.8278, 0.937], ["Sm", 0.1407, 0.3945, 0.8707], ["O", 0.4468, 0.285, 0.7827], ["O", 0.8103, 0.6579, 0.6606], ["O", 0.0127, 0.0175, 0.6652], ["O", 0.3044, 0.4509, 0.7126], ["O", 0.4031, 0.3168, 0.8438], ["Sc", 0.8519, 0.136, 0.7404], ["O", 0.7874, 0.4673, 0.9049], ["O", 0.6958, 0.2349, 0.8143], ["O", 0.1037, 0.7088, 0.839], ["O", 0.2253, 0.8006, 0.7176], ["O", 0.5257, 0.5165, 0.9606], ["Sc", 0.4942, 0.6454, 0.9322], ["O", 0.3341, 0.9937, 0.9054], ["O", 0.437, 0.7747, 0.7809], ["O", 0.5585, 0.2128, 0.8661], ["O", 0.0028, 0.4947, 0.9594], ["Sc", 0.6931, 0.9879, 0.9329], ["Sm", 0.2809, 0.0778, 0.7647], ["Sc", 0.7413, 0.5746, 0.751], ["O", 0.9534, 0.4369, 0.8551], ["Sc", 0.1515, 0.6622, 0.6815], ["O", 0.6477, 0.8231, 0.9594], ["Sm", 0.6209, 0.2244, 0.7565], ["Sc", 0.124, 0.4265, 0.7427], ["Sm", 0.9132, 0.0089, 0.8665], ["Sm", 0.2536, 0.6708, 0.8103], ["Sc", 0.2391, 0.8423, 0.8725]]}, "structure_after_r2scan": {"lattice_angstrom": [[9.567, 5.524, 0.0], [-9.567, 5.524, 0.0], [0.0, 0.0, 45.261]], "sites_fractional": [["Ga", 0.9978, 0.4994, 0.6176], ["Ga", 0.1582, 0.8301, 0.6196], ["Ga", 0.9979, 0.9973, 0.6227], ["Ga", 0.1643, 0.3351, 0.6097], ["Ga", 0.3267, 0.6683, 0.6192], ["Ga", 0.3376, 0.1726, 0.6211], ["Ga", 0.4962, 0.4989, 0.6178], ["Ga", 0.6632, 0.8301, 0.6211], ["Ga", 0.4918, 0.998, 0.6199], ["Ga", 0.6751, 0.3289, 0.6206], ["Ga", 0.8249, 0.659, 0.6204], ["Ga", 0.8306, 0.1614, 0.6206], ["N", 0.1629, 0.6675, 0.6042], ["N", 0.3261, 0.0004, 0.6059], ["N", 0.1657, 0.1665, 0.6063], ["N", 0.3306, 0.5031, 0.604], ["N", 0.497, 0.8327, 0.6061], ["N", 0.5059, 0.3338, 0.6061], ["N", 0.662, 0.6658, 0.605], ["N", 0.8327, 0.9963, 0.6066], ["N", 0.664, 0.16, 0.6055], ["N", 0.832, 0.4984, 0.6047], ["N", 0.9919, 0.8304, 0.6063], ["N", 0.9943, 0.3293, 0.6042], ["Ga", 0.1665, 0.6675, 0.562], ["Ga", 0.3324, 0.9997, 0.563], ["Ga", 0.1664, 0.1634, 0.5621], ["Ga", 0.3354, 0.503, 0.561], ["Ga", 0.5006, 0.834, 0.5631], ["Ga", 0.5016, 0.333, 0.563], ["Ga", 0.6671, 0.6677, 0.5626], ["Ga", 0.8333, 0.999, 0.5635], ["Ga", 0.666, 0.1658, 0.5628], ["Ga", 0.8324, 0.5002, 0.5623], ["Ga", 0.9984, 0.8326, 0.5633], ["Ga", 0.9965, 0.3325, 0.5611], ["N", 0.0, 0.5, 0.5484], ["N", 0.1667, 0.8333, 0.5484], ["N", 0.0, 0.0, 0.5484], ["N", 0.1667, 0.3333, 0.5484], ["N", 0.3333, 0.6667, 0.5484], ["N", 0.3333, 0.1667, 0.5484], ["N", 0.5, 0.5, 0.5484], ["N", 0.6667, 0.8333, 0.5484], ["N", 0.5, 0.0, 0.5484], ["N", 0.6667, 0.3333, 0.5484], ["N", 0.8333, 0.6667, 0.5484], ["N", 0.8333, 0.1667, 0.5484], ["Ga", 0.0, 0.5, 0.5051], ["Ga", 0.1667, 0.8333, 0.5051], ["Ga", 0.0, 0.0, 0.5051], ["Ga", 0.1667, 0.3333, 0.5051], ["Ga", 0.3333, 0.6667, 0.5051], ["Ga", 0.3333, 0.1667, 0.5051], ["Ga", 0.5, 0.5, 0.5051], ["Ga", 0.6667, 0.8333, 0.5051], ["Ga", 0.5, 0.0, 0.5051], ["Ga", 0.6667, 0.3333, 0.5051], ["Ga", 0.8333, 0.6667, 0.5051], ["Ga", 0.8333, 0.1667, 0.5051], ["N", 0.1667, 0.6667, 0.491], ["N", 0.3333, 1.0, 0.491], ["N", 0.1667, 0.1667, 0.491], ["N", 0.3333, 0.5, 0.491], ["N", 0.5, 0.8333, 0.491], ["N", 0.5, 0.3333, 0.491], ["N", 0.6667, 0.6667, 0.491], ["N", 0.8333, 1.0, 0.491], ["N", 0.6667, 0.1667, 0.491], ["N", 0.8333, 0.5, 0.491], ["N", 0.0, 0.8333, 0.491], ["N", 1.0, 0.3333, 0.491], ["Ga", 0.1667, 0.6667, 0.4478], ["Ga", 0.3333, 1.0, 0.4478], ["Ga", 0.1667, 0.1667, 0.4478], ["Ga", 0.3333, 0.5, 0.4478], ["Ga", 0.5, 0.8333, 0.4478], ["Ga", 0.5, 0.3333, 0.4478], ["Ga", 0.6667, 0.6667, 0.4478], ["Ga", 0.8333, 1.0, 0.4478], ["Ga", 0.6667, 0.1667, 0.4478], ["Ga", 0.8333, 0.5, 0.4478], ["Ga", 0.0, 0.8333, 0.4478], ["Ga", 1.0, 0.3333, 0.4478], ["N", 0.0, 0.5, 0.4336], ["N", 0.1667, 0.8333, 0.4336], ["N", 0.0, 0.0, 0.4336], ["N", 0.1667, 0.3333, 0.4336], ["N", 0.3333, 0.6667, 0.4336], ["N", 0.3333, 0.1667, 0.4336], ["N", 0.5, 0.5, 0.4336], ["N", 0.6667, 0.8333, 0.4336], ["N", 0.5, 0.0, 0.4336], ["N", 0.6667, 0.3333, 0.4336], ["N", 0.8333, 0.6667, 0.4336], ["N", 0.8333, 0.1667, 0.4336], ["Ga", 0.0, 0.5, 0.3904], ["Ga", 0.1667, 0.8333, 0.3904], ["Ga", 0.0, 0.0, 0.3904], ["Ga", 0.1667, 0.3333, 0.3904], ["Ga", 0.3333, 0.6667, 0.3904], ["Ga", 0.3333, 0.1667, 0.3904], ["Ga", 0.5, 0.5, 0.3904], ["Ga", 0.6667, 0.8333, 0.3904], ["Ga", 0.5, 0.0, 0.3904], ["Ga", 0.6667, 0.3333, 0.3904], ["Ga", 0.8333, 0.6667, 0.3904], ["Ga", 0.8333, 0.1667, 0.3904], ["N", 0.1667, 0.6667, 0.3762], ["N", 0.3333, 1.0, 0.3762], ["N", 0.1667, 0.1667, 0.3762], ["N", 0.3333, 0.5, 0.3762], ["N", 0.5, 0.8333, 0.3762], ["N", 0.5, 0.3333, 0.3762], ["N", 0.6667, 0.6667, 0.3762], ["N", 0.8333, 1.0, 0.3762], ["N", 0.6667, 0.1667, 0.3762], ["N", 0.8333, 0.5, 0.3762], ["N", 0.0, 0.8333, 0.3762], ["N", 1.0, 0.3333, 0.3762], ["H", 0.3333, 1.0, 0.3537], ["H", 0.1667, 0.1667, 0.3537], ["H", 0.3333, 0.5, 0.3537], ["H", 0.5, 0.8333, 0.3537], ["H", 0.6667, 0.6667, 0.3537], ["H", 0.6667, 0.1667, 0.3537], ["H", 0.8333, 0.5, 0.3537], ["H", 0.0, 0.8333, 0.3537], ["H", 1.0, 0.3333, 0.3537], ["Ga", 0.0013, 0.5008, 0.9999], ["Ga", 0.1693, 0.8311, 0.0011], ["Ga", 0.0051, 0.9972, 0.9995], ["Ga", 0.1714, 0.3425, 0.0001], ["Ga", 0.3366, 0.6691, 0.0007], ["Ga", 0.3334, 0.1675, 0.0077], ["Ga", 0.5037, 0.5034, 0.0008], ["Ga", 0.6669, 0.8311, 0.9999], ["Ga", 0.5048, 0.0019, 0.9988], ["Ga", 0.6698, 0.3337, 0.9996], ["Ga", 0.838, 0.6695, 0.0009], ["Ga", 0.8386, 0.1679, 0.0003], ["N", 0.1685, 0.6654, 0.0149], ["N", 0.3369, 0.0013, 0.0143], ["N", 0.1674, 0.1704, 0.0143], ["N", 0.339, 0.5042, 0.015], ["N", 0.5017, 0.8366, 0.0147], ["N", 0.5027, 0.3339, 0.0144], ["N", 0.6715, 0.6682, 0.0151], ["N", 0.838, 0.9991, 0.0134], ["N", 0.6696, 0.1676, 0.0138], ["N", 0.8341, 0.5005, 0.0143], ["N", 0.0049, 0.8339, 0.0151], ["N", 0.002, 0.3349, 0.0149], ["Ga", 0.1666, 0.6656, 0.0574], ["Ga", 0.3341, 0.9982, 0.058], ["Ga", 0.1645, 0.1673, 0.0579], ["Ga", 0.3339, 0.5008, 0.0575], ["Ga", 0.5002, 0.8337, 0.0572], ["Ga", 0.5025, 0.3355, 0.058], ["Ga", 0.6678, 0.6676, 0.0575], ["Ga", 0.8336, 0.9996, 0.0567], ["Ga", 0.6671, 0.1666, 0.0569], ["Ga", 0.8339, 0.5003, 0.0571], ["Ga", 0.0002, 0.8332, 0.0576], ["Ga", 0.9999, 0.3337, 0.0573], ["N", 0.0, 0.5, 0.0715], ["N", 0.1667, 0.8333, 0.0715], ["N", 0.0, 0.0, 0.0715], ["N", 0.1667, 0.3333, 0.0715], ["N", 0.3333, 0.6667, 0.0715], ["N", 0.3333, 0.1667, 0.0715], ["N", 0.5, 0.5, 0.0715], ["N", 0.6667, 0.8333, 0.0715], ["N", 0.5, 0.0, 0.0715], ["N", 0.6667, 0.3333, 0.0715], ["N", 0.8333, 0.6667, 0.0715], ["N", 0.8333, 0.1667, 0.0715], ["Ga", 0.0, 0.5, 0.1148], ["Ga", 0.1667, 0.8333, 0.1148], ["Ga", 0.0, 0.0, 0.1148], ["Ga", 0.1667, 0.3333, 0.1148], ["Ga", 0.3333, 0.6667, 0.1148], ["Ga", 0.3333, 0.1667, 0.1148], ["Ga", 0.5, 0.5, 0.1148], ["Ga", 0.6667, 0.8333, 0.1148], ["Ga", 0.5, 0.0, 0.1148], ["Ga", 0.6667, 0.3333, 0.1148], ["Ga", 0.8333, 0.6667, 0.1148], ["Ga", 0.8333, 0.1667, 0.1148], ["N", 0.1667, 0.6667, 0.1289], ["N", 0.3333, 1.0, 0.1289], ["N", 0.1667, 0.1667, 0.1289], ["N", 0.3333, 0.5, 0.1289], ["N", 0.5, 0.8333, 0.1289], ["N", 0.5, 0.3333, 0.1289], ["N", 0.6667, 0.6667, 0.1289], ["N", 0.8333, 1.0, 0.1289], ["N", 0.6667, 0.1667, 0.1289], ["N", 0.8333, 0.5, 0.1289], ["N", 0.0, 0.8333, 0.1289], ["N", 1.0, 0.3333, 0.1289], ["Ga", 0.1667, 0.6667, 0.1721], ["Ga", 0.3333, 1.0, 0.1721], ["Ga", 0.1667, 0.1667, 0.1721], ["Ga", 0.3333, 0.5, 0.1721], ["Ga", 0.5, 0.8333, 0.1721], ["Ga", 0.5, 0.3333, 0.1721], ["Ga", 0.6667, 0.6667, 0.1721], ["Ga", 0.8333, 1.0, 0.1721], ["Ga", 0.6667, 0.1667, 0.1721], ["Ga", 0.8333, 0.5, 0.1721], ["Ga", 0.0, 0.8333, 0.1721], ["Ga", 1.0, 0.3333, 0.1721], ["N", 0.0, 0.5, 0.1863], ["N", 0.1667, 0.8333, 0.1863], ["N", 0.0, 0.0, 0.1863], ["N", 0.1667, 0.3333, 0.1863], ["N", 0.3333, 0.6667, 0.1863], ["N", 0.3333, 0.1667, 0.1863], ["N", 0.5, 0.5, 0.1863], ["N", 0.6667, 0.8333, 0.1863], ["N", 0.5, 0.0, 0.1863], ["N", 0.6667, 0.3333, 0.1863], ["N", 0.8333, 0.6667, 0.1863], ["N", 0.8333, 0.1667, 0.1863], ["Ga", 0.0, 0.5, 0.2295], ["Ga", 0.1667, 0.8333, 0.2295], ["Ga", 0.0, 0.0, 0.2295], ["Ga", 0.1667, 0.3333, 0.2295], ["Ga", 0.3333, 0.6667, 0.2295], ["Ga", 0.3333, 0.1667, 0.2295], ["Ga", 0.5, 0.5, 0.2295], ["Ga", 0.6667, 0.8333, 0.2295], ["Ga", 0.5, 0.0, 0.2295], ["Ga", 0.6667, 0.3333, 0.2295], ["Ga", 0.8333, 0.6667, 0.2295], ["Ga", 0.8333, 0.1667, 0.2295], ["N", 0.1667, 0.6667, 0.2437], ["N", 0.3333, 1.0, 0.2437], ["N", 0.1667, 0.1667, 0.2437], ["N", 0.3333, 0.5, 0.2437], ["N", 0.5, 0.8333, 0.2437], ["N", 0.5, 0.3333, 0.2437], ["N", 0.6667, 0.6667, 0.2437], ["N", 0.8333, 1.0, 0.2437], ["N", 0.6667, 0.1667, 0.2437], ["N", 0.8333, 0.5, 0.2437], ["N", 0.0, 0.8333, 0.2437], ["N", 1.0, 0.3333, 0.2437], ["H", 0.3333, 1.0, 0.2662], ["H", 0.1667, 0.1667, 0.2662], ["H", 0.3333, 0.5, 0.2662], ["H", 0.5, 0.8333, 0.2662], ["H", 0.6667, 0.6667, 0.2662], ["H", 0.6667, 0.1667, 0.2662], ["H", 0.8333, 0.5, 0.2662], ["H", 0.0, 0.8333, 0.2662], ["H", 1.0, 0.3333, 0.2662], ["O", 0.0063, 0.4851, 0.6571], ["O", 0.7051, 0.3254, 0.6607], ["O", 0.5838, 0.5794, 0.7775], ["O", 0.2445, 0.1643, 0.7215], ["O", 0.1106, 0.1594, 0.8856], ["O", 0.0124, 0.7752, 0.8952], ["Sm", 0.638, 0.0012, 0.6874], ["Sc", 0.8421, 0.3368, 0.9353], ["O", 0.0308, 0.5116, 0.7147], ["Sm", 0.626, 0.7917, 0.7539], ["O", 0.176, 0.8174, 0.7747], ["O", 0.8561, 0.6807, 0.9599], ["Sc", 0.8999, 0.5889, 0.8714], ["O", 0.0046, 0.2588, 0.7116], ["O", 0.176, 0.3602, 0.9605], ["O", 0.793, 0.9469, 0.7203], ["O", 0.6618, 0.9541, 0.8579], ["Sc", 0.692, 0.5321, 0.9384], ["O", 0.7228, 0.861, 0.7994], ["Sm", 0.5859, 0.9582, 0.8096], ["Sm", 0.5538, 0.4504, 0.8743], ["O", 0.7373, 0.5173, 0.8414], ["O", 0.3708, 0.7983, 0.849], ["Sc", 0.2826, 0.1427, 0.8781], ["Sm", 0.8647, 0.4613, 0.8064], ["Sc", 0.4465, 0.1637, 0.8244], ["O", 0.5008, 0.0045, 0.9579], ["Sm", 0.0496, 0.8519, 0.8144], ["O", 0.6558, 0.8255, 0.6619], ["O", 0.4062, 0.2869, 0.9079], ["Sc", 0.0384, 0.6602, 0.7456], ["O", 0.8407, 0.9879, 0.9143], ["O", 0.4233, 0.0254, 0.7912], ["O", 0.9019, 0.705, 0.7267], ["O", 0.3326, 0.6688, 0.9598], ["O", 0.4836, 0.8146, 0.7184], ["O", 0.9475, 0.2627, 0.7702], ["O", 0.5608, 0.374, 0.7289], ["O", 0.4227, 0.0471, 0.7294], ["Sm", 0.8474, 0.8127, 0.6907], ["Sm", 0.4012, 0.4506, 0.8082], ["Sc", 0.3766, 0.8642, 0.748], ["O", 0.7902, 0.4323, 0.76], ["O", 0.8401, 0.1664, 0.9596], ["O", 0.8413, 0.1637, 0.6606], ["Sm", 0.5108, 0.1717, 0.922], ["O", 0.3196, 0.5257, 0.9036], ["Sc", 0.3352, 0.8346, 0.9345], ["O", 0.242, 0.3752, 0.7698], ["O", 0.6338, 0.639, 0.7152], ["O", 0.0058, 0.3492, 0.9126], ["O", 0.3397, 0.1936, 0.6613], ["O", 0.7355, 0.2019, 0.7158], ["Sc", 0.5017, 0.7617, 0.8707], ["Sm", 0.0617, 0.2259, 0.8033], ["O", 0.0452, 0.9969, 0.9599], ["Sm", 0.0395, 0.1674, 0.9331], ["Sc", 0.7202, 0.6904, 0.8167], ["O", 0.7022, 0.1618, 0.9112], ["Sc", 0.169, 0.5174, 0.9345], ["O", 0.1981, 0.6867, 0.9073], ["Sm", 0.605, 0.4323, 0.6813], ["O", 0.2093, 0.4574, 0.8249], ["O", 0.1414, 0.8139, 0.6599], ["O", 0.0879, 0.0483, 0.7916], ["O", 0.8757, 0.8047, 0.8447], ["Sc", 0.3785, 0.3606, 0.7413], ["O", 0.67, 0.3411, 0.9587], ["Sm", 0.743, 0.2141, 0.8627], ["O", 0.1793, 0.8272, 0.961], ["Sm", 0.3007, 0.0023, 0.6871], ["O", 0.4596, 0.4818, 0.6571], ["O", 0.5366, 0.6213, 0.8436], ["O", 0.8635, 0.6658, 0.7894], ["Sm", 0.4546, 0.6378, 0.6881], ["O", 0.0759, 0.538, 0.7748], ["O", 0.3018, 0.6589, 0.6593], ["Sc", 0.8838, 0.3342, 0.6864], ["O", 0.6508, 0.0231, 0.7618], ["O", 0.9377, 0.1879, 0.8449], ["O", 0.6274, 0.6236, 0.9083], ["O", 0.4697, 0.9969, 0.6601], ["O", 0.5053, 0.8266, 0.9125], ["Sm", 0.1601, 0.2297, 0.6846], ["O", 0.2472, 0.9965, 0.8455], ["Sc", 0.0266, 0.8248, 0.9376], ["Sm", 0.1248, 0.3836, 0.8705], ["O", 0.4189, 0.2639, 0.7824], ["O", 0.7854, 0.6303, 0.6597], ["O", 0.0195, 0.0094, 0.6634], ["O", 0.2944, 0.4401, 0.7127], ["O", 0.3654, 0.2923, 0.8435], ["Sc", 0.8389, 0.1266, 0.7395], ["O", 0.7585, 0.4518, 0.9044], ["O", 0.6685, 0.2234, 0.8136], ["O", 0.0754, 0.689, 0.8406], ["O", 0.2099, 0.7856, 0.7177], ["O", 0.5238, 0.5121, 0.9611], ["Sc", 0.4889, 0.6429, 0.9342], ["O", 0.3075, 0.9791, 0.9066], ["O", 0.4262, 0.7618, 0.7807], ["O", 0.5232, 0.1957, 0.8671], ["O", 0.9959, 0.492, 0.9597], ["Sc", 0.6822, 0.9843, 0.9343], ["Sm", 0.2532, 0.0525, 0.7636], ["Sc", 0.7268, 0.5652, 0.75], ["O", 0.9313, 0.4285, 0.8571], ["Sc", 0.1404, 0.653, 0.6811], ["O", 0.6404, 0.8182, 0.9606], ["Sm", 0.6064, 0.2133, 0.7578], ["Sc", 0.1067, 0.4136, 0.7433], ["Sm", 0.8809, 0.9829, 0.8675], ["Sm", 0.2341, 0.667, 0.8095], ["Sc", 0.2136, 0.8227, 0.8741]]}, "definitions": "The barrier for holes is the channel's valence edge less the insulator's, and that for electrons is the insulator's conduction edge less the channel's. By our own rule, the glass's valence edge passes over one filled level for every 20 anions, which in oxides usually puts it 0.2 to 0.7 eV under the highest, and with nitrogen can put it further. Its conduction edge passes over up to as many empty levels that are spread over fewer than ten atoms.", "run_times": ["r²SCAN and HSE06 on the channel's crystal in our DFT code (4 atoms): 11 s on 16 vCPUs (Intel Xeon).", "melt, quench and vibrations of the glass with PET-MAD, 6 runs (100 atoms): 1,790 to 2,285 s each on 4 vCPUs (AMD EPYC).", "r²SCAN relaxation of the glass in our DFT code, 6 runs (100 atoms): 127 to 867 s each on 16 vCPUs (AMD EPYC, Intel Xeon).", "levels of the glass in our DFT code, once with HSE06 and twice with dielectric-dependent PBE0, 6 runs (100 atoms): 235 to 692 s each on 16 vCPUs (AMD EPYC, Intel Xeon).", "melt and quench of the insulator on the channel with PET-MAD, 10 runs (282 atoms): 685 to 1,820 s each on 16 vCPUs (AMD EPYC, Intel Xeon).", "r²SCAN relaxation of the stack in our DFT code, 10 runs (372 atoms): 380 to 919 s each on 16 vCPUs (AMD EPYC, Intel Xeon)."]}